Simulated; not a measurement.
{"formula": "Nb5CrRu10B4", "space_group": "P4/m", "property": "Bader charges", "method": {"name": "r²SCAN, with Bader's analysis of the density", "program": "our DFT code", "known_error": "In our tests on over 100 crystals, our DFT code's and VASP's mean charges of an element differed by 0.01 e in the median, and by about 0.3 e at most, in perchlorates, where our DFT code's match a calculation with all the electrons."}, "notes": ["Sites are numbered by element in the order of the structure's list, and are given only where an element's atoms differ by 0.05 e or more.", "A Bader charge is not an oxidation state: in a salt it's usually smaller, and in an alloy it also counts how the atoms share the space.", "Our own script averages the atoms' charges, and gives any maximum of the density on a bond between two like atoms of a non-metal or metalloid to those atoms.", "Electrons between the atoms, as in an electride, count as an atom's unless the density has a maximum there.", "The remaining notes are on the crystal's structure and ground state.", "r²SCAN can give a metal moments that are too large, or that the real one lacks, and can choose the wrong order."], "caution": "The crystal's structure or ground state is in some doubt; see the notes after the results.", "values": {"mean_charges_e": {"Nb": 1.34, "Cr": 0.81, "Ru": -0.64, "B": -0.28}, "charges_of_unlike_sites_e": {"Nb1": 1.23, "Nb2": 1.36, "Ru1": -0.45, "Ru2": -0.73, "Ru3": -0.65}, "mean_basin_volumes_Å3": {"Nb": 12.7, "Cr": 10.1, "Ru": 15.8, "B": 7.2}}, "structure": {"cell": {"a": 9.34, "c": 2.982}, "sites": [["Nb", "1a", 0, 0, 0], ["Nb", "4j", 0.1795, 0.3258, 0], ["Cr", "1c", 0.5, 0.5, 0], ["Ru", "2f", 0, 0.5, 0.5], ["Ru", "4k", 0.0725, 0.7808, 0.5], ["Ru", "4k", 0.2854, 0.5691, 0.5], ["B", "4j", 0.1262, 0.6188, 0]], "relaxed_in": "r²SCAN", "starting_structure": "a calculated one from the Materials Project"}, "ground_state": {"method": "r²SCAN", "program": "our DFT code", "energy_above_hull_meV_per_atom": 0, "magnetic_order": "antiferromagnetic", "kind_of_order_is_decided_in_this_method": false}, "notes_on_the_results": {"notes": ["The remaining notes are on the crystal's structure and ground state.", "The magnetic order is undecided, since the lowest states are too close to rank with confidence."]}, "run_times": {"this_property": ["Our DFT code, r²SCAN single point with Bader charges (40 atoms, 176 k-points, spin-polarised): 95 s on 16 vCPUs (AMD EPYC)."]}}